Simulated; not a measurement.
{"formula": "Ni3Fe4(PO4)6", "space_group": "P-1", "property": "altermagnetism and spin splitting", "method": {"name": "r²SCAN+U (U = 2.4 eV on Ni and 2.5 eV on Fe)", "program": "dft", "known_error": "Its classing of a given order agreed with a second analysis for all 137 antiferromagnets in our tests, so it is as sure as the calculated order and structure."}, "notes": ["The remaining notes are on the crystal's structure and ground state.", "In our tests on oxides, the gap in r²SCAN with a U missed measured ones by 0.5 eV on average, and was about as often too wide as too narrow.", "r²SCAN+U can choose the wrong magnetic order, or give one to a crystal that really has none."], "structure": {"cell": {"a": 6.327, "b": 7.929, "c": 9.201, "alpha": 104.43, "beta": 108.68, "gamma": 101.24}, "sites": [["Ni", "1a", 0, 0, 0], ["Ni", "2i", 0.2663, 0.8023, 0.2738], ["Fe", "2i", 0.0489, 0.7252, 0.5256], ["Fe", "2i", 0.3902, 0.4521, 0.1202], ["P", "2i", 0.0909, 0.5951, 0.8342], ["P", "2i", 0.2355, 0.1458, 0.7758], ["P", "2i", 0.3974, 0.2254, 0.375], ["O", "2i", 0.022, 0.1907, 0.6692], ["O", "2i", 0.0614, 0.552, 0.6534], ["O", "2i", 0.1177, 0.7876, 0.9246], ["O", "2i", 0.1269, 0.5331, 0.1624], ["O", "2i", 0.2138, 0.9467, 0.7096], ["O", "2i", 0.2347, 0.1939, 0.9508], ["O", "2i", 0.2468, 0.2697, 0.4695], ["O", "2i", 0.2733, 0.0395, 0.2367], ["O", "2i", 0.3066, 0.5338, 0.914], ["O", "2i", 0.3684, 0.7736, 0.5002], ["O", "2i", 0.4541, 0.3695, 0.2982], ["O", "2i", 0.4631, 0.2628, 0.778]], "relaxed_in": "r²SCAN+U (U = 2.4 eV on Ni and 2.5 eV on Fe)", "starting_structure": "a measured one from the Crystallography Open Database"}, "values": {"is_altermagnet": false, "largest_spin_moment_within_a_sphere_μB": 3.96}, "ground_state": {"method": "r²SCAN+U", "program": "dft", "energy_above_hull_meV_per_atom": 0, "magnetic_order": "antiferromagnetic"}, "notes_on_the_results": {"notes": ["In the calculated order, spins are parallel out to 3.13 Å, and opposed in all of the Fe2–Ni2 pairs at 3.15 Å and in all of the Fe1–Ni2 pairs at 3.17 Å. An element's sites are numbered as they come in the structure. The real crystal's pattern can be another.", "It isn't an altermagnet, since a translation takes one spin's atoms to the other's, which makes the two spins' bands the same at every k-point. None of the orders that were searched is one."]}}